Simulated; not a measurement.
{"series": "Gases through monolayer 1T-HfS₂ with no defect", "what_changes": "the gas", "about": "These values are gathered from the members' own records, and the series may have further members that aren't given here. A pair of members is compared in the methods that have both. The methods disagree on it if two put it in opposite orders, each by more than any stated margin, and it's otherwise too close to tell if one is within that margin. Signs are counted likewise. A percentage is null where the mean size is within the margin. Agreement between methods doesn't show that they're right.", "quantities": [{"quantity": "the highest saddle on the lowest way through that was found, over the free gas and the empty sheet (negative where it's no barrier to a molecule that comes from the gas), in eV", "methods_and_checks": ["Plane-wave PAW DFT in VASP 6.6.1, on a neutral, free-standing sheet. r²SCAN+rVV10 (in TaS₂ and NbS₂, rev-vdW-DF2) relaxed the minima and paths, which the learned potential PET-MAD-S 1.6 proposed, and the other functionals are single points at its structures. Energies are static, with no zero-point terms. This kind missed four of its five marks against measurements, in r²SCAN+rVV10, one of them only for want of two rates. The barriers out of bilayer silica's cage for Ar, Kr and Xe are 1% under, 11% over and 22% over those that we infer from release temperatures on Ru (Zhong et al., Adv. Funct. Mater. 29, 1806583), so their rise from Ar to Xe is 57% too steep. Ten wells on graphene are 19% deeper in all than values scaled from graphite's, and neon's twice as deep. Three wells' heights are within 4%. Of twelve measured limits on rates through perfect sheets, ten are met, and for two we have no rate. We found no measured barrier for a known vacancy, boundary or hole, so those are unchecked. The search can miss a lower path or minimum. Eight random cases were searched again, harder and from another seed: seven gave the same within 2 meV, and one a top 16% higher. In cells 1.8 times as large, three cases on graphene and h-BN had tops and wells within 7%. The other functionals are at the main one's lattice constant, so part of their spread is strain. In graphene and h-BN, RPBE gains about 0.8 eV for each Å by which the sheet's bonds lengthen in all, which can be most of a low barrier, and rev-vdW-DF2 a third of that. On the chalcogenides that turns the relaxations' noise into up to 0.01 eV, or all of helium's well. "], "members": [{"member": "He", "r²SCAN+rVV10": 3.49, "HSE06+D3(BJ)": 3.49, "rev-vdW-DF2": 3.31, "RPBE+D3(0)": 3.42}, {"member": "Ne", "note": "The finer k-mesh moved r²SCAN+rVV10's top by 0.34 eV (8%), so it probably depends on the cell's size too.", "r²SCAN+rVV10": 4.22, "HSE06+D3(BJ)": 4.42, "rev-vdW-DF2": 4.06, "RPBE+D3(0)": 4.26}], "agreement": {"margin": 0.05, "all methods": {"on_each_member's_sign": {"agree": 2, "disagree": 0}, "on_each_pair's_order": {"agree": 1, "disagree": 0}}, "HSE06+D3(BJ) against r²SCAN+rVV10": {"on_each_member's_sign": {"agree": 2, "disagree": 0}, "on_each_pair's_order": {"agree": 1, "disagree": 0}, "mean_difference": 0.1, "mean_absolute_difference_as_percent_of_the_mean_size": 2.6, "mean_absolute_difference_in_changes_between_members_as_percent_of_their_mean_size": 27.4}, "rev-vdW-DF2 against r²SCAN+rVV10": {"on_each_member's_sign": {"agree": 2, "disagree": 0}, "on_each_pair's_order": {"agree": 1, "disagree": 0}, "mean_difference": -0.17, "mean_absolute_difference_as_percent_of_the_mean_size": 4.4, "mean_absolute_difference_in_changes_between_members_as_percent_of_their_mean_size": 2.7}, "RPBE+D3(0) against r²SCAN+rVV10": {"on_each_member's_sign": {"agree": 2, "disagree": 0}, "on_each_pair's_order": {"agree": 1, "disagree": 0}, "mean_difference": -0.015, "mean_absolute_difference_as_percent_of_the_mean_size": 1.4, "mean_absolute_difference_in_changes_between_members_as_percent_of_their_mean_size": 15.1}}}, {"quantity": "the lowest unbonded minimum that was found at the opening before any hump of the way through, from above, over the free gas and the empty sheet (negative where it binds), in eV", "methods_and_checks": ["Plane-wave PAW DFT in VASP 6.6.1, on a neutral, free-standing sheet. r²SCAN+rVV10 (in TaS₂ and NbS₂, rev-vdW-DF2) relaxed the minima and paths, which the learned potential PET-MAD-S 1.6 proposed, and the other functionals are single points at its structures. Energies are static, with no zero-point terms. This kind missed four of its five marks against measurements, in r²SCAN+rVV10, one of them only for want of two rates. The barriers out of bilayer silica's cage for Ar, Kr and Xe are 1% under, 11% over and 22% over those that we infer from release temperatures on Ru (Zhong et al., Adv. Funct. Mater. 29, 1806583), so their rise from Ar to Xe is 57% too steep. Ten wells on graphene are 19% deeper in all than values scaled from graphite's, and neon's twice as deep. Three wells' heights are within 4%. Of twelve measured limits on rates through perfect sheets, ten are met, and for two we have no rate. We found no measured barrier for a known vacancy, boundary or hole, so those are unchecked. The search can miss a lower path or minimum. Eight random cases were searched again, harder and from another seed: seven gave the same within 2 meV, and one a top 16% higher. In cells 1.8 times as large, three cases on graphene and h-BN had tops and wells within 7%. The other functionals are at the main one's lattice constant, so part of their spread is strain. In graphene and h-BN, RPBE gains about 0.8 eV for each Å by which the sheet's bonds lengthen in all, which can be most of a low barrier, and rev-vdW-DF2 a third of that. On the chalcogenides that turns the relaxations' noise into up to 0.01 eV, or all of helium's well. "], "members": [{"member": "He", "r²SCAN+rVV10": -0.01, "HSE06+D3(BJ)": -0.022, "rev-vdW-DF2": -0.019, "RPBE+D3(0)": -0.026}, {"member": "Ne", "r²SCAN+rVV10": -0.051, "HSE06+D3(BJ)": -0.039, "rev-vdW-DF2": -0.036, "RPBE+D3(0)": -0.038}], "agreement": {"margin": 0.02, "all methods": {"on_each_member's_sign": {"agree": 1, "disagree": 0, "too_close_to_tell": 1}, "on_each_pair's_order": {"agree": 0, "disagree": 0, "too_close_to_tell": 1}}, "HSE06+D3(BJ) against r²SCAN+rVV10": {"on_each_member's_sign": {"agree": 1, "disagree": 0, "too_close_to_tell": 1}, "on_each_pair's_order": {"agree": 0, "disagree": 0, "too_close_to_tell": 1}, "mean_difference": 0.0, "mean_absolute_difference_as_percent_of_the_mean_size": 39.3, "mean_absolute_difference_in_changes_between_members_as_percent_of_their_mean_size": 58.5}, "rev-vdW-DF2 against r²SCAN+rVV10": {"on_each_member's_sign": {"agree": 1, "disagree": 0, "too_close_to_tell": 1}, "on_each_pair's_order": {"agree": 0, "disagree": 0, "too_close_to_tell": 1}, "mean_difference": 0.003, "mean_absolute_difference_as_percent_of_the_mean_size": 39.3, "mean_absolute_difference_in_changes_between_members_as_percent_of_their_mean_size": 58.5}, "RPBE+D3(0) against r²SCAN+rVV10": {"on_each_member's_sign": {"agree": 1, "disagree": 0, "too_close_to_tell": 1}, "on_each_pair's_order": {"agree": 0, "disagree": 0, "too_close_to_tell": 1}, "mean_difference": -0.0015, "mean_absolute_difference_as_percent_of_the_mean_size": 47.5, "mean_absolute_difference_in_changes_between_members_as_percent_of_their_mean_size": 70.7}}}]}